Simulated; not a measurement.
{"formula": "AuAsSe", "space_group": "P2_1/c", "property": "one free layer's structure and bands, and the energy to peel it off the crystal", "method": {"name": "r²SCAN+rVV10, with HSE06 for the gap that is marked so", "program": "dft", "known_error": "In our tests its exfoliation energies lay within the wide scatter of measurements for three crystals and 35% under the one measurement for a fourth, the gaps of 11 monolayers were on average a fifth narrower than tunnelling spectra give on a substrate (which itself narrows them), and the ionisation energies of three dichalcogenides were within 0.15 eV of the usual values on a substrate, so that with the narrow gaps their affinities came out 0.4 to 0.6 eV too large, while wide-gap BN's ionisation energy was 1.5 eV too small. Those tests were all without HSE06."}, "notes": ["Energies are for each Å² that the layer has in the crystal.", "Here k is in the reciprocal vectors of the layer's cell.", "The layer's other figures leave out spin–orbit coupling.", "The layer was relaxed with about 14 Å of vacuum between its images, keeping its symmetry, and wasn't tested for distortions or unstable vibrations. Its cell is converged to about 0.3% by its stress, with any steps made between relaxations in fixed cells.", "The space group and the ground state are the bulk crystal's, as are the sizes of the errors in the later notes, though their warnings about the method hold for the layer too.", "The remaining notes are on the crystal's structure and ground state.", "The crystal lies 21 meV per atom above another structure of this formula, one from our own calculations in space group Pbca."], "caution": "Some of these results are doubtful; see the notes after them.", "structure": {"free_layer": {"layer_group_in_its_standard_setting": "c2/m11", "cell": {"a": 5.747, "b": 5.747, "gamma": 96.56}, "columns": ["element", "x", "y", "height_Å"], "atoms": [["Au", 0.2427, 0.2427, 0.0], ["Au", 0.7573, 0.7573, 0.0], ["As", 0.3541, 0.6459, -0.822], ["As", 0.6459, 0.3541, 0.822], ["Se", 0.8273, 0.1727, -1.014], ["Se", 0.1727, 0.8273, 1.014]], "relaxed_in": "r²SCAN+rVV10"}, "bulk_crystal": {"cell": {"a": 5.953, "b": 8.196, "c": 5.944, "beta": 99.18}, "sites": [["Au", "4e", 0.2458, 0.0046, 0.2429], ["As", "4e", 0.3613, 0.1008, 0.6404], ["Se", "4e", 0.1704, 0.6044, 0.3292]], "relaxed_in": "r²SCAN+rVV10", "starting_structure": "a guess, made by putting other elements into another crystal's structure, and relaxing or resizing it with learned potentials"}}, "values": {"exfoliation_energy_meV_per_Å2": 25.3, "exfoliation_energy_meV_per_atom": 147, "layer_band_gap_eV": 1.07, "layer_gap_is_direct": false, "layer_least_direct_gap_eV": 1.5, "layer_valence_top_at": "a point near k = (0.43, −0.23)", "layer_conduction_bottom_at": "a point near k = (0.31, 0.31)", "layer_band_gap_hse06_eV": 1.37, "layer_band_gap_with_spin_orbit_eV": 1.04, "layer_ionisation_energy_eV": 5.18, "layer_electron_affinity_eV": 4.11, "layer_magnetic_order": "none", "layer_thickness_between_outermost_nuclei_Å": 2.03, "layer_strain_when_freed_percent": {"least": -5.3, "greatest": -0.8}, "layer_spacing_in_the_crystal_Å": 4.1, "shortest_contact_between_layers_Å": 3.36}, "ground_state": {"method": "r²SCAN+rVV10", "program": "dft", "energy_above_hull_meV_per_atom": 21, "magnetic_order": "none"}, "notes_on_the_results": {"notes": ["Where the edges lie is less sure than the gap, since other valleys may come close.", "In HSE06, by the DFT code, at the same positions and without spin–orbit coupling, the layer's gap is 1.37 eV, indirect by 0.47 eV. The crystal's gap in HSE06 is 0.39 eV.", "In the DFT code's r²SCAN+rVV10, the layer's gap is 1.04 eV with spin–orbit coupling and 1.07 eV without.", "The shortest contact between the crystal's layers is Au–Se, which may be partly a chemical bond, unlike those in the van der Waals crystals of our tests.", "The remaining notes are on the crystal's structure and ground state.", "In r²SCAN+rVV10, a gap as narrow as this crystal's is often half the real one, or less."]}, "run_times": {"this_property": ["r²SCAN+rVV10 single point, 6 runs (12 atoms, 180 k-points): 12 to 26 s each on 16 vCPUs (AMD EPYC), summing to 2.1 min.", "r²SCAN+rVV10 single point, 3 runs (6 atoms, cell with vacuum): from 9 s (16 k-points) to 12 s (36 k-points) on 4 vCPUs (AMD EPYC), summing to 31 s.", "r²SCAN+rVV10 relaxation in a fixed cell, 7 runs (6 atoms, 36 k-points, cell with vacuum): from 10 s to 15 s (both of those: 5 steps) on 16 vCPUs (AMD EPYC), summing to 85 s.", "r²SCAN+rVV10 single point with band energies, 3 runs (6 atoms, 16 k-points, cell with vacuum): from 9 s (bands at 51 k-points) to 14 s (bands at 54 k-points) on 16 vCPUs (AMD EPYC), summing to 32 s.", "r²SCAN+rVV10 single point with band energies (6 atoms, 16 k-points, bands at 39 k-points, cell with vacuum): 21 s on 4 vCPUs (AMD EPYC).", "HSE06 single point with band energies, 2 runs (6 atoms, 36 k-points): 16 s (bands at 1 k-point) and 20 s (bands at 3 k-points) on 32 vCPUs (AMD EPYC).", "HSE06 single point with band energies, 3 runs (12 atoms, 60 k-points): from 40 s (bands at 4 k-points) to 43 s (bands at 10 k-points) on 16 vCPUs (AMD EPYC), summing to 2.1 min.", "r²SCAN+rVV10+SOC single point with band energies (6 atoms, 16 k-points, bands at 13 k-points, cell with vacuum): 14 s on 16 vCPUs (AMD EPYC).", "Together these used 2.1 vCPU-hours."]}}